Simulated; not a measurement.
{"formula": "Bi2InO4Br", "space_group": "P4/mmm", "property": "Bader charges", "method": {"name": "r²SCAN, with Bader's analysis of the density", "program": "our DFT code", "known_error": "In our tests on over 100 crystals, our DFT code's and VASP's mean charges of an element differed by 0.01 e in the median, and by about 0.3 e at most, in perchlorates, where our DFT code's match a calculation with all the electrons."}, "notes": ["A Bader charge is not an oxidation state: in a salt it's usually smaller, and in an alloy it also counts how the atoms share the space.", "Our own script averages the atoms' charges, and gives any maximum of the density on a bond between two like atoms of a non-metal or metalloid to those atoms.", "The values leave out spin–orbit coupling.", "The remaining notes are on the crystal's structure and ground state.", "The gap of an oxide of Zn, Cd, In or tetravalent Sn in r²SCAN is often half the real one.", "With spin–orbit coupling a gap in r²SCAN is usually too narrow, so it needn't be nearer the real one than the gap without."], "values": {"mean_charges_e": {"Bi": 1.85, "In": 2.01, "O": -1.25, "Br": -0.73}, "mean_basin_volumes_Å3": {"Bi": 20.1, "In": 11.8, "O": 12.7, "Br": 32.4}}, "structure": {"cell": {"a": 3.823, "c": 9.25}, "sites": [["Bi", "2g", 0, 0, 0.2646], ["In", "1c", 0.5, 0.5, 0], ["O", "4i", 0, 0.5, 0.1427], ["Br", "1d", 0.5, 0.5, 0.5]], "relaxed_in": "r²SCAN", "starting_structure": "a calculated one, made by putting other elements into a structure from the Materials Project or the Crystallography Open Database and relaxing it with the learned potential PET-OMat"}, "ground_state": {"method": "r²SCAN", "program": "our DFT code", "energy_above_hull_meV_per_atom": 18, "magnetic_order": "none"}, "run_times": {"this_property": ["Our DFT code, r²SCAN single point with Bader charges (8 atoms, 294 k-points): 12 s on 4 vCPUs (Intel Xeon)."]}}